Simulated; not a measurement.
{"formula": "Na2Mn(CO3)2", "space_group": "R-3", "property": "magnetic ordering temperature, exchange couplings and magnons", "method": {"name": "r²SCAN+U (U = 1.7 eV on Mn) fit to collinear orders' energies, with a classical Monte Carlo", "program": "The DFT code and UppASD 6.0.2", "known_error": "On oxides and fluorides with a U it was mostly too low, and came within a quarter of the measured ordering temperature for 7 of 9 in our first test but only 1 of 11 in a second, where it gave 0.1 to 2 times the measured one, and it was far too high for a ferromagnetic iodide."}, "notes": ["These values belong to the calculated collinear order, which may well not be the real one, and another order would have others.", "The couplings are from the energies of collinear orders, with the relaxed crystal held. 6 runs were made, in cells of up to 22 atoms. The k-meshes have 40 to 49 points.", "They are fitted to E = −Σ J e·e over pairs of unit vectors, so a positive J favours parallel spins. There are 3 couplings, out to 8.0 Å, which take in those of longer bonds. They have as many terms as there are energies, so nothing tests the fit.", "The model leaves out anisotropy, which can hold a collinear order against a small gain.", "The Curie–Weiss temperature is much rougher than an ordering temperature, and can have the wrong sign where couplings compete.", "A coupling's neighbours are the number of such pairs that an atom of its first site has, on average.", "With the same couplings, quantum spins S would have mean-field and Curie–Weiss temperatures (S + 1)/S times as large as these classical ones.", "With a U the couplings and magnons may still be too strong. Classical spins order too low, which can hide that in the temperature.", "The remaining notes are on the crystal's structure and ground state.", "In our tests on oxides of divalent Mn or Ni, the gap in r²SCAN with a U was mostly too narrow, by up to 1.8 eV.", "r²SCAN+U can choose the wrong magnetic order, or give one to a crystal that really has none."], "caution": "Some of these results are doubtful; see the notes after them.", "structure": {"cell": {"a": 4.985, "c": 16.76}, "sites": [["Na", "6c", 0, 0, 0.1939], ["Mn", "3a", 0, 0, 0], ["C", "6c", 0, 0, 0.4128], ["O", "18f", 0.0503, 0.4434, 0.2527]], "relaxed_in": "r²SCAN+U (U = 1.7 eV on Mn)", "starting_structure": "a calculated one, made by putting other elements into a structure from the Materials Project or the Crystallography Open Database and relaxing it with the learned potential PET-OMat"}, "values": {"neel_temperature_K": null, "mean_field_temperature_K": null, "curie_weiss_temperature_K": -33, "model_keeps_the_order": false, "magnon_bandwidth_meV": null, "mean_spins_with_what_they_induce_μB": {"Mn": 5.0}, "chief_couplings": [{"pair": "Mn–Mn", "distance_Å": 4.99, "neighbours": 6, "spins": "67% opposed", "J_meV": -1.4}, {"pair": "Mn–Mn", "distance_Å": 6.28, "neighbours": 6, "spins": "67% opposed", "J_meV": -0.04}, {"pair": "Mn–Mn", "distance_Å": 8.02, "neighbours": 6, "spins": "parallel", "J_meV": 0.0}]}, "ground_state": {"method": "r²SCAN+U", "program": "dft", "energy_above_hull_meV_per_atom": 0, "magnetic_order": "antiferromagnetic"}, "notes_on_the_results": {"notes": ["All of one atom's couplings add up to: Mn +2.90 meV. In such a sum each counts as positive where it favours this order. In the model, parallel spins lie 5.8 meV per spin above this order, with the structure held.", "Cooled in UppASD, the model ends in a spiral or canted state, 0.65 meV per spin below this order. That gain is 30.8% of the cooled state's energy. In that state the Mn–Mn pairs at 4.99 Å that are parallel in this order have a mean cosine of −0.50, and the Mn–Mn pairs at 4.99 Å that are opposed in this order have a mean cosine of −0.50.", "In a classical Monte Carlo (UppASD) the cooled state orders at 5.3 K, against 16 K in mean field. Since that state isn't the collinear order that was calculated, neither of its temperatures is given as a value. In one direction its order has next to no stiffness, since its layers or chains are hardly coupled or since couplings cancel, and a lone layer or chain of such spins never quite orders. So the Monte Carlo's figure is only an estimate: the temperature at which the order spreads across the finite sample that was simulated, or across one of its layers. Whether and where the real crystal orders would depend on its anisotropy and on quantum fluctuations, which are left out."]}, "run_times": {"this_property": ["r²SCAN+U single point, 4 runs (22 atoms, spin-polarised): from 7 s to 16 s (both of those: 48 k-points) on 16 vCPUs (Intel Xeon), summing to 39 s.", "r²SCAN+U single point, 2 runs (22 atoms, 49 k-points, spin-polarised): 13 to 20 s each on 4 vCPUs (Intel Xeon).", "UppASD, classical Heisenberg Monte Carlo temperature scan with the model's ground state (2 spins and 18 couplings per cell, supercells of some thousands of spins): 2.0 min on 16 vCPUs (AMD EPYC).", "Together these used 45 vCPU-minutes."]}}